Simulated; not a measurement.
{"formula": "Mn2SiO4", "space_group": "Pnma", "property": "relaxed structure and ground state", "method": {"name": "r²SCAN", "program": "VASP 6.6.1", "in_general": "The crystal is relaxed with density functional theory in VASP, a plane-wave PAW code, using r²SCAN, a meta-GGA functional, with spin. DFT starts from a learned potential's guess (PET-MAD or PET-OMat) where that lies near the starting structure, and from the starting structure too where the guess goes far. A few collinear magnetic orders are tried wherever a moment survives, and the relaxation keeps the starting symmetry unless such an order lowers it. All this is at 0 K, for perfectly ordered crystals, without zero-point energy, spin–orbit coupling, a Hubbard U or long-range dispersion forces. VASP gives the energies, forces and stresses, and our own optimiser moves the atoms and the cell, with the stress corrected for the finite cutoff."}, "structure": {"cell": {"a": 10.535, "b": 6.25, "c": 4.893}, "sites": [["Mn", "4a", 0, 0, 0], ["Mn", "4c", 0.2182, 0.25, 0.485], ["Si", "4c", 0.4031, 0.25, 0.9267], ["O", "4c", 0.0473, 0.25, 0.7112], ["O", "4c", 0.4062, 0.25, 0.2579], ["O", "8d", 0.1643, 0.5405, 0.2861]], "relaxed_in": "r²SCAN", "starting_structure": "a measured one from the Crystallography Open Database", "before_relaxation": {"space_group": "Pnma", "cell": {"a": 10.6, "b": 6.258, "c": 4.903}, "sites": [["Mn", "4a", 0, 0, 0], ["Mn", "4c", 0.2197, 0.25, 0.488], ["Si", "4c", 0.4034, 0.25, 0.9275], ["O", "4c", 0.044, 0.25, 0.711], ["O", "4c", 0.4069, 0.25, 0.2577], ["O", "8d", 0.1636, 0.5417, 0.2874]]}}, "values": {"volume_Å3_per_atom": 11.51, "density_g_per_cm3": 4.16, "formation_energy_eV_per_atom": -2.422, "cohesive_energy_eV_per_atom": 5.61, "band_gap_eV": 2.28, "least_direct_gap_eV": 2.28, "magnetic_order": "antiferromagnetic", "net_spin_moment_μB_per_formula_unit": 0.0, "largest_atomic_spin_moment_μB": 4.22}, "measured": ["Measured at an unlisted temperature: a = 10.600 Å, b = 6.258 Å and c = 4.903 Å (Yamazaki and Toraya, Journal of Applied Crystallography, 1999; COD 9015849). The relaxed volume is 0.9% smaller. In the measured cell, the relaxed fractional coordinates put every atom within 0.04 Å of its measured place."], "notes_on_the_results": {"notes": ["Relaxed Mn₂SiO₄: space group Pnma, 28 atoms in the primitive cell, 11.51 Å³ per atom, 4.16 g/cm³", "Neighbours: Mn1 has 6 O (2 at 2.16, 2 at 2.20 and 2 at 2.24 Å) [MnO₆ octahedron, angles 72 to 108°]. Mn2 has 6 O at 2.11 to 2.33 Å [MnO₆ octahedron, uneven bonds, angles 68 to 116°]. Si has 4 O (1 at 1.62, 2 at 1.64 and 1 at 1.66 Å) [SiO₄ tetrahedron, angles 103 to 115°]. O1 has 1 Si at 1.66 Å and 3 Mn (1 at 2.11 and 2 at 2.16 Å). O2 has 1 Si at 1.62 Å and 3 Mn (2 at 2.20 and 1 at 2.27 Å). O3 has 1 Si at 1.64 Å and 3 Mn (1 at 2.14, 1 at 2.24 and 1 at 2.33 Å). The shortest Mn–Si distance is 2.80 Å, Mn–Mn 3.13 Å and Si–Si 3.80 Å.", "Formation energy: −2.422 eV per atom, from antiferromagnetic δ-Mn (space group Im-3m, lower in r²SCAN than its usual form), Si (space group Fd-3m) and O₂ molecules.", "Cohesive energy: 5.61 eV per atom, from free atoms. The elements' own are Mn 3.23, Si 4.67, O 2.81.", "Magnetism: antiferromagnetic, with no net moment. Spins are parallel out to 3.36 Å, and opposed in all of the Mn1–Mn2 pairs at 3.65 Å and in all at 3.75 Å. The spins form alternating (001) layers, 2.4 Å apart. The moments within atomic spheres, whose radii are about 0.4 of each atom's shortest bond and so grow with it, are Mn1 ±4.22, Mn2 ±4.18, O1 ±0.04, O2 ±0.08 μB.", "This is the lowest state found from 34 collinear starts. On the structure relaxed from parallel spins, rougher runs with fewer k-points give the states these energies in meV per Mn, by the share of pairs that are opposed: this order (none of Mn1–Mn1 at 3.13 Å and all of Mn1–Mn2 at 3.68 Å), −36; half of Mn1–Mn1 at 3.13 Å and 3/4 of Mn1–Mn2 at 3.68 Å, −34; all of Mn1–Mn1 at 3.13 Å, half of Mn1–Mn2 at 3.68 Å, all of Mn1–Mn1 at 5.81 Å and all at 5.83 Å, −34; parallel, 0. With each relaxed and with the full k-points, this state lies 38 meV per Mn below parallel spins. The list leaves out further states, from −33 up.", "Band gap (r²SCAN): 2.28 eV, direct, at Γ. The valence bands are as high at the zone-boundary point k = (0.5, 0, 0), to within 0.01 eV. Here k is in the reciprocal axes of the conventional cell."]}, "run_times": {"this_calculation": ["The learned potential PET-OMat, first guess at the structure, which DFT may not use (28 atoms): 11 s on 4 vCPUs (Intel Xeon).", "VASP, r²SCAN single point, 21 runs (28 atoms, 18 k-points, spin-polarised, light settings): 8.5 to 18 min each on 4 vCPUs, summing to 4.5 h.", "VASP, r²SCAN single point, 16 runs (spin-polarised): from 3.6 min (28 atoms, 18 k-points, light settings) to 12 min (56 atoms, 9 k-points, light settings) on 16 vCPUs, summing to 94 min.", "The learned potential PET-OMat, finite-difference Hessian to precondition DFT's relaxation, 3 runs (28 atoms): 8 to 12 s each on 4 vCPUs, summing to 30 s.", "VASP, r²SCAN relaxation, 3 runs (28 atoms, 18 k-points, spin-polarised): from 8.2 min (2 steps) to 14 min (3 steps) on 16 vCPUs (AMD EPYC), summing to 34 min.", "VASP, r²SCAN single point with band energies (28 atoms, 72 k-points, bands at 144 k-points, spin-polarised): 35 min on 32 vCPUs (Intel Xeon).", "Together these used 71 vCPU-hours."]}}